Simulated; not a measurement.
{"formula": "MgAlO(PO4)", "space_group": "P2_1/c", "property": "surface energy and band edges", "of": {"face": "(1 0 0)", "termination": "Mg, with O at 0.78 Å beneath it as cut"}, "method": {"name": "r²SCAN on a slab, with HSE06 for the band edges that are marked so", "program": "dft", "known_error": "In our tests on ten faces, ionisation energies were on average 0.4 eV off in HSE06 and 0.8 in r²SCAN, and up to 1.1 and 1.7 too low (MgO), and seven faces' affinities 0.3 and 0.4 eV off on average, and up to 0.9 and 1.2; the surface energy is untested."}, "notes": ["The band edges are the crystal's own, and leave out the face's states in the gap.", "The cut isn't flat, but goes round some atoms.", "The cut breaks 14.7 Mg–O (2.02 to 2.05 Å) bonds per nm², for the two new faces together.", "The slab is bare and stoichiometric. A learned potential (PET-OMat) chose its cut and starting positions, from which r²SCAN relaxed it, with its middle held. A reconstruction may have been missed.", "The remaining notes are on the crystal's structure and ground state.", "The gap in r²SCAN is typically 20 to 30% too narrow, by our tests."], "caution": "Some of these results are doubtful; see the notes after them.", "structure": {"cell": {"a": 7.125, "b": 10.326, "c": 5.262, "beta": 90.31}, "sites": [["Mg", "4e", 0.0204, 0.1426, 0.0928], ["Al", "4e", 0.3597, 0.1705, 0.6758], ["P", "4e", 0.2208, 0.5936, 0.913], ["O", "4e", 0.0896, 0.685, 0.0598], ["O", "4e", 0.1164, 0.5397, 0.6797], ["O", "4e", 0.2712, 0.2099, 0.9727], ["O", "4e", 0.2781, 0.0166, 0.5916], ["O", "4e", 0.3957, 0.6672, 0.828]], "relaxed_in": "r²SCAN", "starting_structure": "a calculated one from the Materials Project", "slab": {"atoms": 96, "thickness_A": 21.4, "surface_cell": {"a": 5.26, "b": 10.33, "gamma": 90.0}}}, "values": {"surface_energy_J_per_m2": 1.25, "ionisation_energy_eV": 7.51, "electron_affinity_eV": 1.69, "ionisation_energy_hse06_eV": 8.36, "electron_affinity_hse06_eV": 1.39, "gap_at_face_eV": 4.28, "filled_surface_states_above_valence_top_eV": 1.14, "empty_surface_states_below_conduction_bottom_eV": 0.4, "tensile_surface_stress_averaged_over_directions_N_per_m": -0.7, "outer_atoms_move_out_from_slab_middle_A": {"Mg": -1.25}}, "ground_state": {"method": "r²SCAN", "program": "dft", "energy_above_hull_meV_per_atom": 2, "magnetic_order": "none"}, "notes_on_the_results": {"notes": ["Relaxing moves Mg atoms by up to 1.3 Å, so the values are of a face that has rearranged, and may no longer end as it was cut.", "Another cut of this face gives 1.27 J/m²."]}, "run_times": {"this_property": ["The learned potential PET-OMat, first guess at the structure, which DFT may not use (32 atoms): 12 s on 4 vCPUs (AMD EPYC).", "The learned potential PET-OMat, screening and relaxations of candidate slabs, 3 runs (at most 128 atoms): from 2.6 min (1 face) to 27 min (15 faces) on 16 vCPUs (AMD EPYC), summing to 43 min.", "r²SCAN relaxation in a fixed cell, 8 runs (cell with vacuum): from 16 s (32 atoms, 12 k-points, 5 steps) to 66 s (96 atoms, 8 k-points, 7 steps) on 16 vCPUs (AMD EPYC), summing to 5.5 min.", "r²SCAN single point, 10 runs (cell with vacuum): from 9 s (64 atoms, 3 k-points) to 37 s (96 atoms, 8 k-points) on 16 vCPUs (AMD EPYC), summing to 3.4 min.", "r²SCAN single point, 5 runs (32 atoms): from 14 s (6 k-points, cell with vacuum) to 31 s (12 k-points, cell with vacuum) on 4 vCPUs (AMD EPYC), summing to 94 s.", "r²SCAN single point with band energies, 4 runs (cell with vacuum): from 48 s (96 atoms, 8 k-points, bands at 22 k-points) to 56 s (96 atoms, 8 k-points, bands at 18 k-points) on 16 vCPUs (AMD EPYC), summing to 3.5 min.", "r²SCAN single point with band energies, 2 runs (32 atoms, bands at 1 k-point): 11 s (18 k-points) and 11 s (16 k-points) on 4 vCPUs (AMD EPYC).", "HSE06 single point with band energies (32 atoms, 18 k-points, bands at 1 k-point): 20 s on 16 vCPUs (AMD EPYC).", "HSE06 single point, 4 runs (cell with vacuum): from 20 s (32 atoms, 6 k-points) to 90 s (64 atoms, 6 k-points) on 16 vCPUs (AMD EPYC), summing to 4.2 min.", "Together these used 16 vCPU-hours.", "These runs were for 4 cuts of its faces together."]}}